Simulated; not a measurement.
{"formula": "Sr2PbMnCl8", "space_group": "P2/m", "property": "band gap", "method": {"name": "HSE06, without phonons or spin–orbit coupling, but for the values that name the coupling", "program": "dft", "known_error": "In our tests on 44 magnetic insulators of 3d metals, HSE06 missed the measured gap, mostly an edge of absorption, by 0.7 eV on average, and was usually too wide."}, "notes": ["Whether the gap is direct is judged in the zone of the magnetic cell, which is twice as large as the crystal's primitive cell and folds its bands.", "Excitations within a partly filled d shell can absorb light far below this gap.", "That is with the moments along c, and is only an estimate, since a magnet's band edges may be other states in the two methods.", "The remaining notes are on the crystal's structure and ground state.", "r²SCAN+U+rVV10 can choose the wrong magnetic order, or give one to a crystal that really has none."], "caution": "The crystal's structure or ground state is in some doubt; see the notes after the results.", "structure": {"cell": {"a": 6.313, "b": 8.53, "c": 6.483, "beta": 89.64}, "sites": [["Sr", "2i", 0, 0.2607, 0], ["Pb", "1g", 0.5, 0, 0.5], ["Mn", "1h", 0.5, 0.5, 0.5], ["Cl", "2m", 0.2479, 0, 0.8639], ["Cl", "2n", 0.266, 0.5, 0.8247], ["Cl", "4o", 0.2704, 0.2766, 0.3579]], "relaxed_in": "r²SCAN+U+rVV10 (U = 1.7 eV on Mn)", "starting_structure": "a calculated one from the Alexandria database"}, "values": {"band_gap_eV": 4.82, "gap_type": "indirect", "least_direct_gap_eV": 4.92, "band_gap_with_spin_orbit_eV": 4.3, "sizes_of_the_largest_moments_within_atomic_spheres_μB": {"Mn": 4.53}}, "ground_state": {"method": "r²SCAN+U+rVV10", "program": "dft", "energy_above_hull_meV_per_atom": 75, "band_gap_eV": 4.17, "band_gap_with_spin_orbit_eV": 3.65, "magnetic_order": "antiferromagnetic", "kind_of_order_is_decided_in_this_method": false}, "notes_on_the_results": {"notes": ["The gap with spin–orbit coupling is HSE06's, less the 0.52 eV that the coupling takes from the gap in r²SCAN+U+rVV10 on this structure.", "The remaining notes are on the crystal's structure and ground state.", "The magnetic order is undecided, since the lowest states are too close to rank with confidence.", "The gap depends on the order: in r²SCAN+U+rVV10 and on the same k-points, another state, with a net moment of 5.0 μB per formula unit, has a gap that is 0.11 eV narrower."]}, "run_times": {"this_property": ["HSE06 single point with band energies (24 atoms, 8 k-points, bands at 4 k-points, spin-polarised): 56 s on 16 vCPUs (Intel Xeon)."]}}